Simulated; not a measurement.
{"formula": "K3NaO(NO2)2", "space_group": "Immm", "property": "orbital make-up of the electronic states", "method": {"name": "r²SCAN, with Löwdin's projections of the states", "program": "our DFT code", "known_error": "In our tests on 61 crystals, our DFT code and VASP agreed within 0.05 eV on a centre and 1 point on a share nine times in ten, but another choice of orbitals often changes a share by 10 to 60% of itself, and typically moves a centre by 0.1 eV, or by 0.3 for an early metal's d and 0.7 for a metal's p."}, "notes": ["Our DFT code projects the states on free atoms' orbitals, made orthogonal by Löwdin's method, and our own script averages over energy, so counts and shares are approximate.", "A shell's centre is the mean energy of the middle 80% of its filled states, over all its element's atoms, and its marks are the means around their 10% and 90% points. Its count includes its share of the bonds, so a formally empty shell has one too.", "What a shell has below the lowest energy that is counted, as in the 2s bands of N, O and F, is left out, so its count can be short.", "Energies are from the valence-band top, and states are counted down to −12 eV, or −17 for K 3p. A shell may have gaps between its marks, so its centre is a mean and needn't be a level. Weight in a distant band can pull a mark far out, and the centre too.", "The shares of the highest filled and the lowest empty state are means over any states that are degenerate with them. Those within 0.3 eV can differ, since a flatter band nearby can outweigh that state.", "The rest of the states lies in shells that aren't named, such as most elements' outer s, or in no orbital, as between the atoms. Most metals' empty p shells aren't projected on, so their neighbours' counts and shares take in part of that weight."], "values": {"filled_shells": {"K 3p": {"electrons_per_atom": 6.0, "centre_eV": -13.81, "lower_mark_eV": -14.1, "upper_mark_eV": -13.3}, "N 2p": {"electrons_per_atom": 2.5, "centre_eV": -8.26, "lower_mark_eV": -9.1, "upper_mark_eV": -3.0}, "O 2p": {"electrons_per_atom": 4.4, "centre_eV": -4.23, "lower_mark_eV": -9.0, "upper_mark_eV": -0.2}}, "shares_within_0.3_eV_of_the_valence_band_top_percent": {"O 2p": 92, "the rest": 7}, "shares_within_0.3_eV_of_the_conduction_band_bottom_percent": {"N 2p": 48, "O 2p": 47, "the rest": 5}, "shares_of_the_highest_filled_state_percent": {"O 2p": 95, "the rest": 5}, "shares_of_the_lowest_empty_state_percent": {"N 2p": 48, "O 2p": 46, "the rest": 6}}, "structure": {"cell": {"a": 4.456, "b": 5.493, "c": 16.077}, "sites": [["K", "2a", 0, 0, 0], ["K", "4j", 0.5, 0, 0.3366], ["Na", "2c", 0.5, 0.5, 0], ["N", "4j", 0.5, 0, 0.1231], ["O", "2d", 0.5, 0, 0.5], ["O", "8l", 0, 0.3064, 0.3354]], "relaxed_in": "r²SCAN", "starting_structure": "a calculated one, made by putting other elements into a structure from the Materials Project or the Crystallography Open Database and relaxing it with the learned potential PET-OMat"}, "ground_state": {"method": "r²SCAN", "program": "our DFT code", "energy_above_hull_meV_per_atom": 55, "magnetic_order": "none"}, "notes_on_the_results": {"notes": ["The highest energy at which K 3p holds most of the states is −13.29 eV, and the next band begins 0.55 eV above that.", "The remaining notes are on the crystal's structure and ground state.", "At its size, the gap in r²SCAN is typically 20 to 40% too narrow, by our tests, and can be under half the real one."]}, "run_times": {"this_property": ["Our DFT code, r²SCAN single point with density of states (11 atoms, 7×7×7 k-mesh, 13×13×13 k-mesh for the density of states): 26 s on 16 vCPUs (Intel Xeon)."]}}